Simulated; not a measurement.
{"formula": "HgAuUTe3", "space_group": "Cmcm", "property": "Mössbauer parameters", "of": {"nucleus": "197Au"}, "method": {"name": "r²SCAN+rVV10", "program": "dft", "known_error": "Those of linear gold(I) were 11 to 38% too small, and those of square-planar gold(III) up to 1.9 mm/s off, most of all where the measured one is near zero. These runs use the DFT code's usual PAW data, as the ground state did."}, "notes": ["The hyperfine field rests on the calculated magnetic order, leaves out its orbital and dipolar parts, which can be as large, and isn't given as a value. It has hardly been tested at this nucleus, and may be several times off.", "Spin–orbit coupling is left out, which can move the gradients at and beside Hg, Au, U and Te. In our tests it moved some heavy elements' by next to nothing, and Bi's in Bi₂Se₃ by over half.", "The gradients are those of the magnetic state, whose order, uneven filling of the orbitals or slight distortion can give a site a gradient or an asymmetry that the structure's symmetry forbids.", "The remaining notes are on the crystal's structure and ground state.", "A partly filled 5f shell has several states in r²SCAN, and a calculation can end in one that is up to 0.1 eV per atom above the lowest, with another gap and another ranking of the magnetic orders. In our tests, r²SCAN's volumes for metals with moments on uranium ran from 4% too small to 7% too large.", "DFT can miss strong correlation in the 5f bands of uranium, so the real states at the Fermi level may be quite different.", "r²SCAN+rVV10 can give a metal moments that are too large, or that the real one lacks, and can choose the wrong order."], "caution": "The crystal's structure or ground state is in some doubt; see the notes after the results.", "values": {"sites": {"Au": {"isomer_shift_mm_per_s": null, "quadrupole_splitting_mm_per_s": -1.58, "Vzz_1e21_V_per_m2": -13.9, "asymmetry": 0.69, "Vzz_axis": "along c", "contact_hyperfine_field_T": null}}}, "structure": {"cell": {"a": 4.151, "b": 15.183, "c": 11.051}, "sites": [["Hg", "4c", 0, 0.2509, 0.25], ["Au", "4c", 0, 0.5286, 0.25], ["U", "4a", 0, 0, 0], ["Te", "4c", 0, 0.9055, 0.25], ["Te", "8f", 0, 0.3571, 0.5593]], "relaxed_in": "r²SCAN+rVV10", "starting_structure": "a calculated one from the Alexandria database"}, "ground_state": {"method": "r²SCAN+rVV10", "program": "dft", "energy_above_hull_meV_per_atom": 89, "magnetic_order": "ferromagnetic", "kind_of_order_is_decided_in_this_method": false}, "notes_on_the_results": {"notes": ["The parameters are for atoms at rest. Velocities are for the γ ray of 77.3 keV. The splitting has the sign of eQVzz, for the ground level's tabulated quadrupole moment Q of +547 mb (Stone, IAEA, INDC(NDS)-0833, 2021).", "At Au the isomer shift comes out as +1.08 mm/s.", "At Au the calculation gives a contact hyperfine field of +0.5 T, counted as positive along the crystal's net spin moment.", "By Löwdin's projections in the DFT code, Au's d orbitals hold 9.65 electrons, and dxy + dx²−y² − (dxz + dyz)/2 − dz² is +0.03, with z along the axis of Vzz. These counts move charge from anions to cations, so they compare only between sites with like neighbours, and to about 0.03 electron. A positive imbalance makes Vzz more positive, but uneven p orbitals, which aren't counted, often outweigh it.", "The isomer shift is against a source in Pt, from the density at the nucleus by a straight line that is fitted to the measured shifts of 12 sites. It misses those by nearly a fifth of their range, so the shift isn't given as a value.", "The remaining notes are on the crystal's structure and ground state.", "The ground state's moments on uranium are the spins alone, without the orbital moments that spin–orbit coupling brings. The real moments on uranium, and their order, may be quite different, and in many such metals they vanish.", "The magnetic order is undecided, since the lowest states are too close to rank with confidence."]}, "run_times": {"this_property": ["r²SCAN+rVV10 single point with electric field gradients (12 atoms, 600 k-points, spin-polarised): 3.0 min on 16 vCPUs (Intel Xeon).", "r²SCAN+rVV10 single point with electric field gradients on a coarser k-mesh as a check (12 atoms, 288 k-points, spin-polarised): 1.9 min on 16 vCPUs (Intel Xeon).", "r²SCAN+rVV10 single point (12 atoms, 320 k-points, spin-polarised): 2.9 min on 16 vCPUs (Intel Xeon).", "Together these used 2.1 vCPU-hours."]}}